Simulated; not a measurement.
{"formula": "Zr6IrGe2", "space_group": "P-62m", "property": "electric field gradients and quadrupole couplings", "method": {"name": "r²SCAN", "program": "dft", "known_error": "These runs use's own PAW data, which differ from the ground state's."}, "notes": ["The gradients are for atoms at rest. Vzz is the tensor's principal value of largest size. A coupling is the size of eQVzz/h, for the isotope's tabulated quadrupole moment Q (Stone, IAEA, INDC(NDS)-0833, 2021). A site's number counts its element's sites in the structure's order.", "Spin–orbit coupling is left out, which can move the gradients at and beside Ir. In our tests it moved some heavy elements' by next to nothing, and Bi's in Bi₂Se₃ by over half."], "caution": "Some of these results are doubtful; see the notes after them.", "values": {"sites": {"Zr1": {"Vzz_1e21_V_per_m2": -2.23, "asymmetry": 0.85, "isotope": "91Zr", "quadrupole_coupling_size_MHz": 9.5, "highest_NQR_line_MHz": 2.57}, "Zr2": {"Vzz_1e21_V_per_m2": -2.09, "asymmetry": 0.77, "isotope": "91Zr", "quadrupole_coupling_size_MHz": 8.91, "highest_NQR_line_MHz": 2.45}, "Ir": {"Vzz_1e21_V_per_m2": 38.6, "asymmetry": 0.0, "Vzz_axis": "along c", "isotope": "191Ir", "quadrupole_coupling_size_MHz": 762, "highest_NQR_line_MHz": 381}, "Ge": {"Vzz_1e21_V_per_m2": 4.83, "asymmetry": 0.0, "isotope": "73Ge", "quadrupole_coupling_size_MHz": 22.9, "highest_NQR_line_MHz": 3.81}}}, "structure": {"cell": {"a": 7.61, "c": 3.635}, "sites": [["Zr", "3f", 0.4113, 0, 0], ["Zr", "3g", 0.7423, 0, 0.5], ["Ir", "1a", 0, 0, 0], ["Ge", "2d", "1/3", "2/3", 0.5]], "relaxed_in": "r²SCAN", "starting_structure": "a guess, made by putting other elements into a known structure and scaling its cell"}, "ground_state": {"method": "r²SCAN", "program": "dft", "energy_above_hull_meV_per_atom": 63, "magnetic_order": "none"}, "notes_on_the_results": {"notes": ["By Löwdin's projections in the DFT code, Ir's d orbitals hold 7.92 electrons, and dxy + dx²−y² − (dxz + dyz)/2 − dz² is +0.02, with z along the axis of Vzz. These counts move charge from anions to cations, so they compare only between sites with like neighbours, and to about 0.03 electron. A positive imbalance makes Vzz more positive, but uneven p orbitals, which aren't counted, often outweigh it.", "The gradient at Ir is less sure than the known error says.", "At Zr1, Zr2 and Ge, a coarser mesh of k-points may change the gradient by up to a quarter, or by 0.04 × 10²¹ V/m² where it is small.", "Where the asymmetry is near 1, Vzz's sign and axis say little."]}, "run_times": {"this_property": ["r²SCAN single point with electric field gradients (9 atoms, 2,783 k-points): 4.4 min on 4 vCPUs (Intel Xeon).", "r²SCAN single point with electric field gradients on a coarser k-mesh as a check (9 atoms, 1,458 k-points): 65 s on 4 vCPUs (Intel Xeon).", "r²SCAN single point (9 atoms, 686 k-points): 31 s on 4 vCPUs (AMD EPYC).", "Together these used 24 vCPU-minutes."]}}